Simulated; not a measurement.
{"formula": "LaY2Pd", "space_group": "P4/mmm", "property": "optical response and colour of a metal", "method": {"name": "r²SCAN", "program": "dft", "known_error": "In our tests on 21 metals, its reflectance near 633 nm missed the measured one by 4 percentage points in the median, but by 19 to 28 in copper, TiN and AuAl₂, and in an earlier test by 38 in VN."}, "notes": ["The spectrum is that of independent particles, without local fields or spin–orbit coupling. The free electrons' damping isn't calculated, but taken as 0.1 eV. The transitions between bands are smeared by 0.1 eV, and their lifetimes, which would smooth peaks and dips, are left out.", "A reflectance is a flat surface's at normal incidence, and the colour is that of its mirror reflection in daylight. They and ε are means over polarisations. The film is free-standing and has that mean ε, and the sunlight is AM1.5G. The sphere is far smaller than the wavelength, and a value for a range is a mean over photon energy. The dip is the lowest clear local minimum from 390 to 750 nm, and its place is only rough.", "These are the figures of the magnetic order that is given, and can change much with that order. The plasma energy and colour can be far off if the moments are false. r²SCAN misplaces the f levels of La, so the transitions from or to them are unreliable.", "The lowest plasmon is taken as the first energy at which ε₁ rises through zero with an ε₂ under 2, or under 5 if that zero is sharp. The strongest peak of energy loss can lie far higher. Over 8 eV ε₁ often grazes zero, so the plasmon can be many eV wide, and another zero could have counted. Its energy hasn't been tested against measurement."], "caution": "The crystal's structure or ground state is in some doubt; see the notes after the results.", "values": {"unscreened_plasma_energy_of_free_electrons_eV": 3.25, "least_unscreened_plasma_energy_over_polarisations_eV": 2.36, "polarisation_of_plasmon_and_onset": "across c", "lowest_plasmon_eV": 10.85, "interband_onset_eV": null, "reflectance_percent": {"450 nm": 58, "550 nm": 55, "633 nm": 61, "650 nm": 61}, "permittivity_at_633_nm": {"ε1": -6.2, "ε2": 18}, "dip_in_reflectance": {"wavelength_nm": 540, "reflectance_percent": 55}, "interband_ε2": {"0.5 eV": 64, "0.75 eV": 50, "1 eV": 34, "1.25 eV": 33, "1.5 eV": 26, "2 eV": 17, "3 eV": 8.1, "5 eV": 6.4}, "plasmonic_quality_−ε1/ε2_at_633_nm": 0.35, "colour_CIELAB": {"L*": 80, "a*": 3, "b*": -1, "C*": 3}, "sunlight_absorbed_by_an_opaque_piece_percent": 39, "daylight_through_a_10_nm_film_percent": 27, "width_of_hyperbolic_range_eV": 0.0, "absorption_of_a_small_sphere_in_water_um2_per_um3": {"400 to 700 nm": 21, "700 to 1350 nm": 4.8}, "mean_interband_ε2_from_800_to_2500_nm": 39}, "structure": {"cell": {"a": 3.606, "c": 8.658}, "sites": [["La", "1a", 0, 0, 0], ["Y", "2h", 0.5, 0.5, 0.3083], ["Pd", "1b", 0, 0, 0.5]], "relaxed_in": "r²SCAN", "starting_structure": "a calculated one from the Alexandria database"}, "ground_state": {"method": "r²SCAN", "program": "dft", "energy_above_hull_meV_per_atom": 52, "magnetic_order": "antiferromagnetic"}, "notes_on_the_results": {"notes": ["The free electrons' plasma energy is 3.25 eV (3.6 across c and 2.4 along c). The plasmon is given for light polarised across c, where the crystal conducts best. That polarisation's ε₁ first rises through zero at 4.00 eV, but with an ε₂ of 5.9 that is too damped to count as a plasmon. The lowest zero that is sharp, or has little loss, is the plasmon at 10.85 eV.", "Up to 8 eV, the mean ε₂ of the transitions between bands has a local peak of 7.7 at 4.7 eV. For light polarised across c, the ε₂ of the transitions between bands is already over 1 at 0.3 eV, the lowest energy that is looked at, so no onset is given. A clear window, in which it stays under 1 just above the plasmon, is looked for only where the plasmon lies under 5 eV.", "The absorption of a small sphere of it in water has no strong, clear peak between 0.5 and 5 eV, but rises to 81 μm² per μm³ by 5 eV. The sphere's plasmon needs ε₁ near −3.5 and a small ε₂.", "From 0.87 eV to 1.72 eV, ε₁ is negative for one polarisation and positive for another, and that is the widest of several such stretches. But to count as hyperbolic it has to be larger in size than ε₂ in both, and no such range is 0.05 eV wide. Within that stretch it comes nearest at 1.16 eV, where ε is −9.2 + 38i across c and 7.5 + 31i along c.", "The remaining notes are on the crystal's structure and ground state.", "Another structure of this formula, one from Alexandria in space group Pnma, lies 41 meV per atom below the crystal.", "DFT often gives a metal weak moments that the real one lacks, so this one's may not be real."]}, "run_times": {"this_property": ["r²SCAN single point with independent-particle optics (4 atoms, 1,960 k-points, 980-point k-mesh for the optics, 87 bands, k·p interpolation between the k-points, spin-polarised): 4.2 min on 4 vCPUs (Intel Xeon)."]}}